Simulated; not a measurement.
{"material": "amorphous As₂₃Ge₅Se₇₂", "family": "selector and phase-change alloys", "design": {"base": "Se", "second": "As", "second_percent": 23, "third": "Ge", "third_percent": 5, "fourth": null, "fourth_percent": 0}, "nominal_atomic_percent": {"As": 23.0, "Ge": 5.0, "Se": 72.0}, "method": "One cell of this glass, which learned potentials quenched from the melt and DFT then relaxed. One cell's values scatter about the glass's. The melts were cooled under a load, which was chosen to bring six trial glasses near their measured densities. So fast a quench leaves more disorder than a real glass has, and the composition may really crystallise or unmix. VASP then calculated the cells in r²SCAN+rVV10 at one k-point, without spin. A cell counts as relaxed if no force is over 0.15 eV/Å. A learned potential proposes how the ions follow a strain or a field, and directions in which it slides are pinned. That can leave one cell's modulus a fifth too high. The moduli are Voigt's averages, an upper bound. Neighbours are counted within 0.4 Å of the sum of their covalent radii but not across four-membered rings, and their means are over the atoms. The mean bond length averages each kind of bond's median. The formation energy is from the elements' crystals and molecules, whose runs had their own cutoff and k-meshes, with no correction. The electrons' responses are plain r²SCAN's. The spectrum is of independent electrons on a finer mesh, with the empty bands raised by HSE06's shift. Tauc's line is fitted where α is 100,000 to 400,000 per cm. The index is at 1550 nm, from that spectrum alone. The index leaves out the defects' absorption, below the Tauc gap or under 0.25 eV in r²SCAN. A nearly gapless cell's index can be a fifth from the others'.", "check_against_measurements": {"summary": "Against measurements on chalcogenide films and glasses, this method's mean error, and its root-mean-square error in a change, were: density 3% low and 4% (32 cases, and 1 with no value); Young's modulus 14% low and 20% (32 cases); index 7% high and 11% (18 cases); dielectric constant κ 4% high and 24% (8 cases, and 2 with no value); Tauc gap 22% low and 29% (27 cases). Over amorphous materials of all sorts, they were 1% high and 2% for 50 bond lengths, and 1% high and 13% for 53 coordination numbers. Between like materials the Tauc gap did no better than predicting no change. There were too few cases to judge dielectric constant κ. No formation energy or thermal conductivity was compared.", "properties": {"density": {"bar": "met", "least_change_taken_as_resolved": "10%"}, "Young's modulus": {"bar": "missed, with an error in a change of 20%, against a bar of 13% and 44% for predicting no change", "least_change_taken_as_resolved": "22%"}, "refractive index": {"bar": "missed, with an error in a change of 11%, against a bar of 3.5% and 22% for predicting no change", "least_change_taken_as_resolved": "13%"}, "mean bond length": {"bar": "missed, with an error in a change of 2.7% among films, against a bar of 2% and 22% for predicting no change", "least_change_taken_as_resolved": "4%"}, "mean coordination number": {"bar": "missed, with an error in a change of 13% (15% among films), against a bar of 10% and 69% for predicting no change", "least_change_taken_as_resolved": "17%"}}, "failed": {"Tauc gap, between like materials": "an error in a change of 29%, against a bar of 9% and 24% for predicting no change"}}, "atoms_in_the_cell": {"As": 24, "Ge": 5, "Se": 74}, "density_g_per_cm3": 4.346, "youngs_modulus_gpa": 13.812, "mean_coordination": 2.33, "mean_bond_length_angstrom": 2.404, "formation_energy_ev_per_atom": -0.031, "static_dielectric_constant": 8.806, "refractive_index": 2.674, "tauc_gap_ev": 1.586, "bulk_modulus_gpa": 11.087, "shear_modulus_gpa": 5.343, "electronic_dielectric_constant": 7.105, "hse06_gap_between_levels_at_gamma_ev": 1.971, "failures": [], "structure_from_the_learned_potential": {"cubic_cell_side_angstrom": 14.542, "positions_angstrom": {"As": [[12.176, 10.644, 4.842], [0.72, 0.241, 5.136], [14.102, 4.425, 8.023], [13.262, 3.03, 4.668], [1.411, 10.764, 11.133], [5.192, 9.064, 4.253], [10.723, 9.877, 9.773], [5.428, 13.807, 13.613], [5.771, 7.161, 6.991], [3.516, 5.97, 14.177], [10.654, 12.994, 1.154], [13.076, 6.952, 12.151], [3.585, 3.648, 9.381], [7.527, 0.392, 7.981], [3.999, 5.122, 3.137], [5.59, 12.123, 6.731], [8.202, 0.237, 11.515], [6.613, 14.115, 4.118], [0.729, 1.354, 9.517], [8.717, 8.023, 12.013], [10.685, 13.173, 9.269], [11.789, 0.418, 6.443], [10.118, 4.269, 0.363], [9.828, 8.09, 6.03]], "Ge": [[9.601, 0.701, 3.264], [8.553, 6.196, 8.846], [3.66, 5.991, 6.499], [11.547, 4.863, 10.315], [2.129, 11.232, 6.987]], "Se": [[0.91, 6.65, 11.797], [3.55, 10.152, 12.106], [1.91, 13.874, 12.388], [0.574, 9.505, 7.595], [3.019, 3.382, 1.75], [1.161, 5.465, 13.835], [2.595, 14.5, 8.804], [4.377, 6.433, 11.957], [0.951, 12.9, 8.197], [12.493, 4.564, 12.447], [10.642, 9.449, 12.136], [14.476, 9.631, 12.686], [4.997, 8.427, 1.943], [12.42, 11.61, 9.94], [6.167, 1.932, 6.654], [0.811, 2.48, 7.387], [9.201, 4.861, 10.687], [10.078, 1.746, 5.351], [10.897, 0.854, 1.283], [3.895, 0.567, 12.276], [7.222, 1.778, 9.922], [6.963, 1.127, 13.379], [13.684, 5.153, 5.772], [8.639, 12.774, 14.354], [12.087, 3.201, 8.729], [7.085, 9.615, 13.003], [11.729, 14.425, 12.525], [7.008, 6.291, 14.44], [13.208, 11.449, 13.546], [13.529, 1.459, 13.01], [14.214, 11.815, 1.077], [9.734, 12.854, 3.426], [4.787, 0.585, 5.334], [0.615, 0.283, 14.148], [10.522, 12.977, 6.877], [2.919, 11.806, 4.796], [5.33, 12.858, 2.507], [0.798, 2.208, 3.708], [13.04, 14.005, 4.635], [10.688, 7.393, 3.904], [10.191, 1.585, 11.855], [3.866, 3.987, 5.27], [8.949, 11.534, 9.571], [7.888, 8.345, 9.712], [11.842, 9.252, 6.759], [12.484, 6.99, 9.799], [6.542, 7.102, 4.715], [1.792, 3.031, 10.865], [5.14, 4.388, 11.123], [7.551, 10.715, 6.345], [14.165, 9.451, 4.05], [7.381, 1.397, 2.782], [6.722, 5.125, 7.773], [10.539, 9.675, 3.364], [4.307, 3.714, 14.343], [7.049, 10.62, 4.036], [1.62, 8.881, 9.612], [2.881, 9.237, 1.244], [2.368, 7.513, 5.15], [2.627, 5.733, 8.628], [4.189, 10.484, 7.882], [10.332, 6.081, 7.252], [10.254, 4.085, 2.754], [12.632, 4.043, 2.589], [4.36, 14.5, 1.096], [1.462, 13.114, 3.513], [13.883, 9.518, 1.78], [7.705, 4.068, 0.31], [8.467, 7.287, 1.421], [10.395, 6.671, 0.21], [1.851, 6.198, 3.278], [5.979, 13.278, 8.783], [8.283, 10.427, 0.283], [3.288, 10.995, 14.298]]}}, "structure_relaxed_by_dft": {"cubic_cell_side_angstrom": 14.516, "positions_angstrom": {"As": [[12.28, 10.523, 4.982], [0.68, 0.249, 5.111], [13.994, 4.47, 8.031], [13.147, 3.04, 4.628], [1.535, 10.717, 11.039], [5.107, 9.065, 4.218], [10.602, 9.822, 9.816], [5.544, 13.803, 13.372], [5.718, 7.177, 7.007], [3.484, 5.82, 14.139], [10.672, 12.952, 1.114], [13.175, 6.956, 12.273], [3.577, 3.532, 9.339], [7.574, 0.353, 7.816], [3.972, 5.0, 3.121], [5.583, 12.086, 6.682], [8.469, 0.393, 11.377], [6.597, 14.057, 4.019], [0.648, 1.322, 9.408], [8.654, 8.032, 12.112], [10.567, 13.115, 9.22], [11.767, 0.335, 6.426], [10.061, 4.372, 0.362], [9.862, 8.034, 6.214]], "Ge": [[9.596, 0.693, 3.247], [8.488, 6.155, 8.955], [3.619, 5.959, 6.518], [11.491, 4.86, 10.419], [2.147, 11.191, 6.907]], "Se": [[0.993, 6.512, 11.807], [3.644, 10.072, 12.107], [2.013, 13.839, 12.248], [0.641, 9.411, 7.536], [2.919, 3.279, 1.74], [1.165, 5.149, 13.733], [2.481, 14.453, 8.613], [4.425, 6.262, 11.922], [0.863, 12.775, 8.138], [12.45, 4.61, 12.558], [10.559, 9.495, 12.208], [14.506, 9.702, 12.577], [4.866, 8.454, 1.893], [12.3, 11.603, 9.958], [6.217, 1.965, 6.521], [0.718, 2.534, 7.326], [9.138, 4.866, 10.842], [10.057, 1.698, 5.371], [10.903, 0.84, 1.272], [3.975, 0.595, 12.077], [7.466, 1.841, 9.704], [7.091, 1.163, 13.198], [13.524, 5.151, 5.763], [8.589, 12.793, 14.368], [12.055, 3.189, 8.842], [7.048, 9.658, 13.078], [11.932, 0.032, 12.576], [6.941, 6.381, 0.004], [13.288, 11.587, 13.378], [13.751, 1.611, 13.045], [14.259, 11.983, 0.961], [9.743, 12.83, 3.401], [4.8, 0.592, 5.297], [0.845, 0.313, 14.076], [10.533, 12.843, 6.818], [2.986, 11.91, 4.759], [5.315, 12.835, 2.365], [0.713, 2.225, 3.665], [12.98, 14.007, 4.552], [10.584, 7.379, 4.039], [10.376, 1.781, 12.022], [3.87, 3.946, 5.33], [8.829, 11.46, 9.51], [7.822, 8.319, 9.77], [11.995, 9.048, 6.848], [12.43, 6.993, 9.945], [6.428, 7.082, 4.698], [1.77, 2.905, 10.819], [5.141, 4.19, 11.135], [7.554, 10.703, 6.286], [14.11, 9.325, 3.82], [7.373, 1.398, 2.741], [6.66, 5.136, 7.807], [10.421, 9.683, 3.665], [4.315, 3.587, 14.362], [6.988, 10.606, 3.987], [1.713, 8.801, 9.541], [2.761, 9.294, 1.21], [2.286, 7.44, 5.142], [2.634, 5.641, 8.685], [4.192, 10.511, 7.915], [10.315, 5.987, 7.429], [10.115, 4.015, 2.744], [12.501, 4.215, 2.625], [4.47, 14.49, 0.903], [1.412, 13.088, 3.486], [13.521, 9.762, 1.644], [7.63, 4.145, 0.294], [8.356, 7.266, 1.643], [10.303, 6.803, 0.39], [1.836, 6.08, 3.276], [5.921, 13.362, 8.687], [8.266, 10.461, 0.372], [3.271, 11.023, 14.224]]}}, "run_times": ["melt and quench on a learned NEP in LAMMPS, and an anneal on PET-MAD-S 1.6, 6 runs (97 to 103 atoms): 1,225 to 1,525 s each on 4 vCPUs (AMD EPYC).", "r²SCAN+rVV10 relaxation in VASP, 6 runs (97 to 103 atoms): 519 to 1,767 s each on 16 vCPUs (AMD EPYC, Intel Xeon).", "r²SCAN response to a field in VASP, 4 runs (97 to 103 atoms): 1,014 to 1,969 s each on 16 vCPUs (AMD EPYC, Intel Xeon).", "r²SCAN+rVV10 force constants in VASP, 4 runs (97 to 103 atoms): 503 to 832 s each on 16 vCPUs (AMD EPYC, Intel Xeon).", "r²SCAN+rVV10 elastic constants in VASP, 6 runs (97 to 103 atoms): 791 to 1,409 s each on 16 vCPUs (AMD EPYC, Intel Xeon).", "HSE06 levels in VASP, 4 runs (97 to 103 atoms): 162 to 246 s each on 16 vCPUs (AMD EPYC, Intel Xeon).", "r²SCAN optical spectrum in VASP, 4 runs (97 to 103 atoms): 419 to 653 s each on 16 vCPUs (AMD EPYC, Intel Xeon)."]}